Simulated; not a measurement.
{"material": "Re(0001) on WC-ended W₂C(110) (ζ-Fe₂N structure)", "family": "metal films on conducting carbides and nitrides", "design": {"metal": "Re(0001)", "substrate": "W2C(110):WC"}, "interface": "Re(0001) on WC-ended W₂C(110) (ζ-Fe₂N structure)", "metal_structure": "hcp", "model": "A clean film on a clean face, at 0 K. It is strained to a common cell with at least six of its atoms to a layer, and never to a smaller one or a multiple of that, even where the two lattices match, so it usually meets the face at many different sites. The work of adhesion is the work to part them, or twice the metal's surface energy if that is less. The contact angle follows from it by the Young–Dupré equation.", "method": "r²SCAN+rVV10 with PAW at 450 eV, in the DFT code. The learned potential PET-MAD searched for the face's reconstruction and the film's placing, and DFT relaxed the lowest that it found, with the ceramic's lower half held and the film's outer layers rigid. There is no dipole correction. Each material's crystal and surface energy, and an insulator's band edges, were calculated once beforehand, and aren't among this design's timed runs.", "check_against_measurements": {"summary": "The work of adhesion was compared with published wetting, mostly read at second hand (Samsonov 1980, Xiao 1996, Nicholas 1998, Frage 2002, and others). Nearly all is of liquid drops, whose works were divided by 0.78, the median ratio of the liquids' measured tensions to the calculated surface energies. Only six pairs on these crystals were scored, too few for a verdict. Changes between Ag, Cu, Co and Ni on TiN were 0.89 J/m² off, against 1.68 for predicting none. The one change of substrate was 2.7 J/m² off, against a single doubtful angle for Co on ZrN, so the least change is supported only for a change of metal. On TiN and TiC, Ag, Cu, Co and Sn came out 0.5 to 1.2 J/m² too high. Pairs that reacted in the laboratory or were disputed were left out, though some are allowed here, such as Co on TiC. The angle was not scored, and the height is unchecked. Those six are all on the rock salt structure. Two that were found later, Cu on Mo₂C and Ag on Ti₂SnC, were missed by 0.1 and 0.2 J/m². The second was calculated to wet fully, so its value is just twice silver's surface energy. The other structures are unchecked, as are films of Sb, Bi and compounds.", "properties": {"work of adhesion": {"bar": "missed, with an error in a change of 1.30 J/m² where at most 0.45 was allowed, on 4 independent changes where 8 were needed", "least_change_taken_as_resolved": "1.5 J/m²"}}}, "known_limit": "The work to part is the strained film's, while the metal's surface energy is the unstrained one. The contact angle, the cap on the work of adhesion and any interface energy therefore mix the two, and may be biased where the strain changes the film's area by over 5%, as it does in this cell. The size of that bias wasn't calculated.", "warnings": ["This face's ending names its highest atoms, or an ionic crystal's highest cation, which needn't make up its whole outer plane."], "work_of_adhesion_J_per_m2": 5.23, "work_to_part_J_per_m2": 5.23, "work_to_part_before_sides_relax_J_per_m2": 6.74, "work_to_part_by_PET_MAD_J_per_m2": 4.86, "given_back_as_sides_relax_J_per_m2": {"film": 0.5, "ceramic": 1.01}, "contact_angle_degrees": 51, "metal_surface_energy_J_per_m2": 3.21, "ceramic_surface_energy_mean_of_both_faces_J_per_m2": 3.34, "first_layer_above_highest_ceramic_atom_angstrom": 1.41, "first_layer_to_nearest_ceramic_atom": {"Re–W": {"least_angstrom": 2.5, "mean_angstrom": 2.66, "film_atoms": 17, "film_atoms_near_the_least": 16, "near_means_within_angstrom": 0.35}, "Re–C": {"least_angstrom": 2.04, "mean_angstrom": 2.28, "film_atoms": 17, "film_atoms_near_the_least": 15, "near_means_within_angstrom": 0.35}}, "in_the_top_angstrom_of_a_cell_of_the_bare_face": "2 C and 2 W", "area_angstrom2": 119.7, "film_principal_strains": [0.0619, 0.0105], "angle_as_laid_between_film_shortest_in_plane_bond_and_face_shortest_repeat_degrees": 9.3, "k_mesh": [3, 2, 1], "crystals": ["W₂C is indexed in Pbcn, with a = 4.710 Å, b = 6.064 Å, c = 5.195 Å, as DFT relaxed it. It started from the Materials Project's entry mp-2034, which PET-MAD relaxed first."], "structure_relaxed_by_PET_MAD": {"cell_angstrom": [[-7.679, 0.0, 0.0], [0.0, -15.585, 0.0], [0.0, 0.0, 29.469]], "elements": ["W", "W", "W", "W", "W", "W", "C", "C", "C", "C", "C", "C", "C", "C", "C", "C", "C", "C", "W", "W", "W", "W", "W", "W", "W", "W", "W", "W", "W", "W", "W", "W", "W", "W", "W", "W", "W", "W", "W", "W", "W", "W", "C", "C", "C", "C", "C", "C", "C", "C", "C", "C", "C", "C", "W", "W", "W", "W", "W", "W", "W", "W", "W", "W", "W", "W", "W", "W", "W", "W", "W", "W", "W", "W", "W", "W", "W", "W", "C", "C", "C", "C", "C", "C", "C", "C", "C", "C", "C", "C", "W", "W", "W", "W", "W", "W", "W", "W", "W", "W", "W", "W", "W", "W", "W", "W", "W", "W", "Re", "Re", "Re", "Re", "Re", "Re", "Re", "Re", "Re", "Re", "Re", "Re", "Re", "Re", "Re", "Re", "Re", "Re", "Re", "Re", "Re", "Re", "Re", "Re", "Re", "Re", "Re", "Re", "Re", "Re", "Re", "Re", "Re", "Re", "Re", "Re", "Re", "Re", "Re", "Re", "Re", "Re", "Re", "Re", "Re", "Re", "Re", "Re", "Re", "Re", "Re", "Re", "Re", "Re", "Re", "Re", "Re", "Re", "Re", "Re", "Re", "Re", "Re", "Re", "Re", "Re", "Re", "Re"], "positions_angstrom": [[-4.642, -8.372, 5.8], [-4.642, -3.177, 5.8], [-4.642, -13.567, 5.8], [-0.802, -9.812, 5.801], [-0.802, -4.616, 5.801], [-0.802, -15.007, 5.801], [-6.541, -9.176, 5.5], [-6.541, -3.981, 5.5], [-6.541, -14.371, 5.5], [-2.702, -9.008, 5.501], [-2.702, -3.813, 5.501], [-2.702, -14.203, 5.501], [-4.028, -6.5, 6.342], [-4.028, -1.305, 6.342], [-4.028, -11.696, 6.342], [-0.188, -6.488, 6.342], [-0.188, -1.293, 6.342], [-0.188, -11.684, 6.342], [-5.946, -5.66, 6.638], [-5.946, -0.465, 6.638], [-5.946, -10.856, 6.638], [-2.106, -7.328, 6.638], [-2.106, -2.133, 6.638], [-2.106, -12.524, 6.638], [-3.294, -10.022, 7.41], [-3.294, -4.827, 7.41], [-3.294, -15.217, 7.41], [-7.132, -8.162, 7.411], [-7.132, -2.967, 7.411], [-7.132, -13.358, 7.411], [-4.407, -7.373, 8.35], [-4.407, -2.178, 8.35], [-4.407, -12.568, 8.35], [-0.568, -5.616, 8.35], [-0.568, -0.42, 8.35], [-0.568, -10.811, 8.35], [-5.637, -9.985, 9.237], [-5.637, -4.79, 9.237], [-5.637, -15.181, 9.237], [-1.797, -8.198, 9.237], [-1.797, -3.002, 9.237], [-1.797, -13.393, 9.237], [-3.704, -9.118, 9.292], [-3.704, -3.923, 9.292], [-3.704, -14.313, 9.292], [-7.544, -9.065, 9.292], [-7.544, -3.87, 9.292], [-7.544, -14.261, 9.292], [-1.036, -6.494, 10.202], [-1.036, -1.299, 10.202], [-1.036, -11.689, 10.202], [-4.876, -6.494, 10.202], [-4.876, -1.299, 10.202], [-4.876, -11.689, 10.202], [-2.965, -5.617, 10.249], [-2.965, -0.422, 10.249], [-2.965, -10.812, 10.249], [-6.804, -7.371, 10.249], [-6.804, -2.176, 10.249], [-6.804, -12.566, 10.249], [-0.302, -9.971, 11.173], [-0.299, -4.764, 11.15], [-0.323, -15.145, 11.133], [-4.136, -8.222, 11.164], [-4.139, -3.021, 11.18], [-4.119, -13.412, 11.131], [-1.517, -7.317, 12.125], [-1.519, -2.093, 12.144], [-1.537, -12.487, 12.113], [-5.34, -5.696, 12.152], [-5.342, -0.499, 12.125], [-5.364, -10.879, 12.097], [-2.685, -9.95, 12.962], [-2.67, -4.721, 12.968], [-2.65, -15.113, 12.952], [-6.52, -8.298, 12.915], [-6.499, -3.055, 12.927], [-6.525, -13.452, 12.891], [-0.777, -9.094, 13.028], [-0.752, -3.853, 12.999], [-0.765, -14.24, 12.997], [-4.604, -9.131, 13.015], [-4.598, -3.923, 13.041], [-4.603, -14.313, 12.937], [-4.24, -6.471, 15.79], [-4.087, -1.075, 15.97], [-4.2, -12.081, 15.948], [-0.342, -6.341, 15.854], [0.258, -0.402, 16.001], [-0.575, -10.016, 15.989], [-7.709, -5.65, 13.825], [-7.576, -0.436, 13.77], [-7.691, -10.844, 13.94], [-3.79, -7.374, 13.884], [-3.774, -2.172, 13.933], [-3.908, -12.535, 13.804], [-5.043, -10.02, 14.876], [-5.05, -4.67, 14.971], [-4.823, -15.085, 14.862], [-1.082, -8.279, 14.955], [-1.046, -3.094, 14.947], [-1.139, -13.404, 14.896], [-6.133, -7.273, 15.268], [-6.062, -2.012, 15.354], [-6.202, -12.594, 15.359], [-2.317, -5.672, 15.397], [-1.985, -0.656, 15.345], [-2.377, -11.073, 15.381], [-12.461, -10.699, 17.42], [-7.705, -11.611, 17.215], [-12.859, -13.557, 17.447], [-10.258, -12.659, 17.457], [-7.939, -14.409, 17.25], [-5.72, -16.173, 17.466], [-10.767, -15.266, 17.441], [-8.37, -17.286, 17.395], [-6.184, -19.114, 17.426], [-11.051, -18.243, 17.041], [-8.826, -19.939, 17.423], [-6.607, -21.72, 17.519], [-11.608, -20.85, 17.512], [-9.181, -22.69, 17.492], [-6.935, -24.556, 17.209], [-11.997, -23.607, 17.227], [-9.786, -9.612, 17.518], [-6.459, -10.49, 19.505], [-9.128, -11.402, 19.542], [-6.891, -13.214, 19.513], [-11.853, -12.29, 19.595], [-9.534, -14.16, 19.546], [-7.359, -15.969, 19.57], [-12.291, -15.067, 19.637], [-10.066, -16.911, 19.488], [-7.763, -18.727, 19.594], [-12.699, -17.831, 19.497], [-10.456, -19.602, 19.546], [-8.193, -21.467, 19.628], [-5.471, -20.546, 19.64], [-10.925, -22.416, 19.572], [-8.596, -24.238, 19.621], [-5.92, -23.342, 19.508], [-11.411, -9.556, 19.591], [-12.446, -10.791, 21.744], [-7.477, -11.708, 21.744], [-12.897, -13.542, 21.744], [-10.187, -12.625, 21.744], [-7.929, -14.458, 21.744], [-5.67, -16.292, 21.744], [-10.639, -15.375, 21.744], [-8.38, -17.209, 21.744], [-6.122, -19.042, 21.744], [-11.091, -18.126, 21.744], [-8.832, -19.959, 21.744], [-6.574, -21.793, 21.744], [-11.542, -20.876, 21.744], [-9.284, -22.71, 21.744], [-7.025, -24.543, 21.744], [-11.994, -23.626, 21.744], [-9.736, -9.875, 21.744], [-6.423, -10.486, 23.969], [-9.133, -11.403, 23.969], [-6.875, -13.236, 23.969], [-11.843, -12.319, 23.969], [-9.585, -14.153, 23.969], [-7.326, -15.987, 23.969], [-12.295, -15.07, 23.969], [-10.037, -16.903, 23.969], [-7.778, -18.737, 23.969], [-12.747, -17.82, 23.969], [-10.488, -19.654, 23.969], [-8.23, -21.487, 23.969], [-5.52, -20.57, 23.969], [-10.94, -22.404, 23.969], [-8.682, -24.238, 23.969], [-5.971, -23.321, 23.969], [-11.392, -9.569, 23.969]]}, "structure_relaxed_by_DFT": {"cell_angstrom": [[-7.679, 0.0, 0.0], [0.0, -15.585, 0.0], [0.0, 0.0, 29.469]], "elements": ["W", "W", "W", "W", "W", "W", "C", "C", "C", "C", "C", "C", "C", "C", "C", "C", "C", "C", "W", "W", "W", "W", "W", "W", "W", "W", "W", "W", "W", "W", "W", "W", "W", "W", "W", "W", "W", "W", "W", "W", "W", "W", "C", "C", "C", "C", "C", "C", "C", "C", "C", "C", "C", "C", "W", "W", "W", "W", "W", "W", "W", "W", "W", "W", "W", "W", "W", "W", "W", "W", "W", "W", "W", "W", "W", "W", "W", "W", "C", "C", "C", "C", "C", "C", "C", "C", "C", "C", "C", "C", "W", "W", "W", "W", "W", "W", "W", "W", "W", "W", "W", "W", "W", "W", "W", "W", "W", "W", "Re", "Re", "Re", "Re", "Re", "Re", "Re", "Re", "Re", "Re", "Re", "Re", "Re", "Re", "Re", "Re", "Re", "Re", "Re", "Re", "Re", "Re", "Re", "Re", "Re", "Re", "Re", "Re", "Re", "Re", "Re", "Re", "Re", "Re", "Re", "Re", "Re", "Re", "Re", "Re", "Re", "Re", "Re", "Re", "Re", "Re", "Re", "Re", "Re", "Re", "Re", "Re", "Re", "Re", "Re", "Re", "Re", "Re", "Re", "Re", "Re", "Re", "Re", "Re", "Re", "Re", "Re", "Re"], "positions_angstrom": [[-4.642, -8.372, 5.8], [-4.642, -3.177, 5.8], [-4.642, -13.567, 5.8], [-0.802, -9.812, 5.801], [-0.802, -4.616, 5.801], [-0.802, -15.007, 5.801], [-6.541, -9.176, 5.5], [-6.541, -3.981, 5.5], [-6.541, -14.371, 5.5], [-2.702, -9.008, 5.501], [-2.702, -3.813, 5.501], [-2.702, -14.203, 5.501], [-4.028, -6.5, 6.342], [-4.028, -1.305, 6.342], [-4.028, -11.696, 6.342], [-0.188, -6.488, 6.342], [-0.188, -1.293, 6.342], [-0.188, -11.684, 6.342], [-5.946, -5.66, 6.638], [-5.946, -0.465, 6.638], [-5.946, -10.856, 6.638], [-2.106, -7.328, 6.638], [-2.106, -2.133, 6.638], [-2.106, -12.524, 6.638], [-3.294, -10.022, 7.41], [-3.294, -4.827, 7.41], [-3.294, -15.217, 7.41], [-7.132, -8.162, 7.411], [-7.132, -2.967, 7.411], [-7.132, -13.358, 7.411], [-4.407, -7.373, 8.35], [-4.407, -2.178, 8.35], [-4.407, -12.568, 8.35], [-0.568, -5.616, 8.35], [-0.568, -0.42, 8.35], [-0.568, -10.811, 8.35], [-5.637, -9.985, 9.237], [-5.637, -4.79, 9.237], [-5.637, -15.181, 9.237], [-1.797, -8.198, 9.237], [-1.797, -3.002, 9.237], [-1.797, -13.393, 9.237], [-3.704, -9.118, 9.292], [-3.704, -3.923, 9.292], [-3.704, -14.313, 9.292], [-7.544, -9.065, 9.292], [-7.544, -3.87, 9.292], [-7.544, -14.261, 9.292], [-1.036, -6.494, 10.202], [-1.036, -1.299, 10.202], [-1.036, -11.689, 10.202], [-4.876, -6.494, 10.202], [-4.876, -1.299, 10.202], [-4.876, -11.689, 10.202], [-2.965, -5.617, 10.249], [-2.965, -0.422, 10.249], [-2.965, -10.812, 10.249], [-6.804, -7.371, 10.249], [-6.804, -2.176, 10.249], [-6.804, -12.566, 10.249], [-0.31, -9.96, 11.152], [-0.307, -4.761, 11.129], [-0.312, -15.15, 11.118], [-4.15, -8.232, 11.136], [-4.135, -3.018, 11.163], [-4.118, -13.411, 11.121], [-1.555, -7.311, 12.114], [-1.549, -2.09, 12.125], [-1.56, -12.488, 12.107], [-5.374, -5.707, 12.142], [-5.378, -0.51, 12.116], [-5.406, -10.9, 12.103], [-2.73, -9.966, 12.965], [-2.709, -4.731, 12.943], [-2.682, -15.146, 12.942], [-6.555, -8.293, 12.91], [-6.539, -3.044, 12.956], [-6.548, -13.469, 12.902], [-0.83, -9.092, 13.003], [-0.797, -3.861, 12.981], [-0.798, -14.255, 12.984], [-4.648, -9.141, 12.995], [-4.635, -3.914, 13.009], [-4.637, -14.325, 12.925], [-4.224, -6.528, 15.755], [-4.117, -1.102, 15.918], [-4.248, -12.036, 15.885], [-0.312, -6.312, 15.816], [0.184, -0.489, 15.955], [-0.555, -10.024, 15.95], [-7.687, -5.671, 13.768], [-7.591, -0.46, 13.754], [-7.735, -10.858, 13.921], [-3.816, -7.348, 13.791], [-3.766, -2.154, 13.891], [-3.878, -12.543, 13.768], [-5.079, -10.05, 14.866], [-5.024, -4.727, 14.905], [-4.863, -15.101, 14.839], [-1.076, -8.263, 14.924], [-1.189, -3.06, 14.887], [-1.17, -13.344, 14.84], [-6.131, -7.292, 15.258], [-6.091, -2.05, 15.371], [-6.23, -12.609, 15.329], [-2.318, -5.719, 15.319], [-2.013, -0.593, 15.347], [-2.44, -11.021, 15.389], [-12.476, -10.71, 17.45], [-7.747, -11.622, 17.209], [-12.904, -13.546, 17.414], [-10.283, -12.681, 17.429], [-7.954, -14.432, 17.216], [-5.781, -16.165, 17.46], [-10.815, -15.3, 17.443], [-8.435, -17.328, 17.394], [-6.128, -19.14, 17.441], [-11.058, -18.24, 17.009], [-8.817, -19.954, 17.344], [-6.622, -21.752, 17.517], [-11.589, -20.863, 17.481], [-9.167, -22.679, 17.463], [-6.922, -24.575, 17.203], [-12.043, -23.612, 17.239], [-9.754, -9.572, 17.518], [-6.446, -10.5, 19.466], [-9.131, -11.419, 19.482], [-6.891, -13.207, 19.437], [-11.838, -12.296, 19.539], [-9.552, -14.165, 19.49], [-7.367, -15.957, 19.489], [-12.3, -15.063, 19.584], [-10.075, -16.91, 19.442], [-7.731, -18.713, 19.537], [-12.684, -17.828, 19.44], [-10.41, -19.609, 19.469], [-8.177, -21.45, 19.576], [-5.416, -20.538, 19.594], [-10.894, -22.425, 19.502], [-8.566, -24.253, 19.574], [-5.917, -23.333, 19.477], [-11.378, -9.583, 19.544], [-12.482, -10.802, 21.698], [-7.513, -11.719, 21.698], [-12.934, -13.552, 21.698], [-10.224, -12.636, 21.698], [-7.965, -14.469, 21.698], [-5.707, -16.303, 21.698], [-10.675, -15.386, 21.698], [-8.417, -17.22, 21.698], [-6.158, -19.053, 21.698], [-11.127, -18.136, 21.698], [-8.868, -19.97, 21.698], [-6.61, -21.804, 21.698], [-11.579, -20.887, 21.698], [-9.32, -22.72, 21.698], [-7.062, -24.554, 21.698], [-12.03, -23.637, 21.698], [-9.772, -9.885, 21.698], [-6.459, -10.496, 23.923], [-9.17, -11.413, 23.923], [-6.911, -13.247, 23.923], [-11.88, -12.33, 23.923], [-9.621, -14.164, 23.923], [-7.363, -15.997, 23.923], [-12.331, -15.08, 23.923], [-10.073, -16.914, 23.923], [-7.814, -18.748, 23.923], [-12.783, -17.831, 23.923], [-10.525, -19.664, 23.923], [-8.266, -21.498, 23.923], [-5.556, -20.581, 23.923], [-10.976, -22.415, 23.923], [-8.718, -24.248, 23.923], [-6.008, -23.332, 23.923], [-11.428, -9.58, 23.923]]}, "notes_on_the_results": {"warnings": ["The ceramic's top, from which the height is taken, is at its highest C, and 0.21 Å above the bare face's. Of the atoms in its outer 1 Å, 4 of 6 C have risen by 0.14 to 0.21 Å, 6 of 12 W have risen by 0.12 to 0.20 Å and 6 of 12 W have sunk by 0.10 to 0.23 Å. The rest have kept their heights within 0.1 Å.", "Relaxed from where they part, the two sides would give 5.40 J/m². The work to part is less, since a side lies lower when it's relaxed as it was first made."]}, "run_times": ["search of a film's placings with PET-MAD (176 atoms): 204 s on 16 vCPUs (AMD EPYC).", "r²SCAN+rVV10 relaxation of a slab, 6 runs (68 to 176 atoms): 112 to 2,048 s each on 16 vCPUs (Intel Xeon)."]}